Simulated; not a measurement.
{"subject": "CdTe with In on 6.25% of the Cd sites (9.0×10²⁰ cm⁻³)", "series": ["Dopants on 6.25% of the Cd sites of CdTe (9.0×10²⁰ cm⁻³)", "In on Cd in CdTe"], "host": {"name": "CdTe", "space_group": "F-43m", "conventional_vectors_ang": {"a": [6.517, 0.0, 0.0], "b": [0.0, 6.517, 0.0], "c": [0.0, 0.0, 6.517]}, "about": "Its lattice was relaxed beforehand in our DFT code, with r²SCAN+rVV10.", "conduction_edge_at": "Γ", "valence_edge_at": "Γ"}, "cell": {"about": "One neutral dopant in a periodic cell with the undoped lattice, so the dopants form an ordered array, all of them substitutional, with no pairs, clusters or compensating defects. It doesn't show whether so much can be dissolved, or how much of it would be active in a real sample. In particular, one neutral dopant can't form a negative DX centre by taking another's electron.", "formula": "Cd15Te16In", "nearest_dopants_apart_ang": 11.3, "vectors_ang": [[-6.517, 6.517, 6.517], [6.517, -6.517, 6.517], [6.517, 6.517, -6.517]]}, "structure": {"method": "r²SCAN in VASP 6.6.1 (our patched build), on a k-mesh of 3×3×3, through Γ, with our own optimiser. PBEsol first relaxed 6 starts with no symmetry in a cell of 64 atoms: the dopant on its site, with its neighbours moved out or in, with a bond broken in either of two ways, and shaken. r²SCAN then relaxed the lowest few there, each with the symmetry that it nearly had, and the best once more with no symmetry and a bond stretched. The lowest, and up to three others that might be lower at this concentration, were then relaxed in this cell. A form with less symmetry is taken only if it's lower by about 0.03 eV. In r²SCAN, a dopant whose valence differs from the replaced atom's began with a moment, and unless one is given lost it, or was lower without it. A hybrid's own relaxation, which wasn't run, might trap a carrier that this leaves free.", "site": "Cd site, beside 4 Te", "point_group": "-43m", "keeps_the_site's_symmetry": true, "dopant's_move_ang": 0.0, "bonds_ang": ["Te 2.937", "Te 2.937", "Te 2.937", "Te 2.937"], "the_replaced_atom's_bonds_ang": ["Te 2.822", "Te 2.822", "Te 2.822", "Te 2.822"], "atoms_near_the_dopant_ang": ["In 0.000 0.000 0.000", "Te 1.696 -1.696 -1.696", "Te -1.696 1.696 -1.696", "Te -1.696 -1.696 1.696", "Te 1.696 1.696 1.696"]}, "lattice_strain": {"method": "r²SCAN in VASP 6.6.1 (our patched build): the doped cell's stress, less the undoped cell's and corrected for the plane waves' cutoff and the forces left on its atoms, over the host's stiffness. This is the strain that would free the cell, to first order, averaged over the dopant's orientations. It includes the free carriers' own effect. The bands below are at the undoped lattice, and the gap's further change is the undoped host's under this strain, in r²SCAN.", "known_error": "Against measured lattices, for 17 dopants in Si, Ge, diamond, GaAs, GaSb and two oxides, the median error in the strain over the dopants' density was 0.25 Å³, or 9%, with every sign right, which passed our check. In those oxides, Nb's in SrTiO₃ was 1% too large, and Sn's in In₂O₃ 37% too small. It has no layered host.", "mean_linear_strain_percent": 0.413, "linear_strain_over_the_dopants'_density_ang3": 4.58, "gap's_further_change_eV": -0.04}, "bands": {"method": "Each method is a self-consistent run in VASP 6.6.1 (our patched build) on the structure above, with a Gaussian smearing of 0.08 eV and no spin–orbit coupling. Our own script unfolds its orbitals by projecting them on the host's Bloch states. A doped cell's band edge is where most of the weight of the host's edge state has gone, so the dopant's own states may lie in the gap beyond it. Where the dopant splits degenerate states, an edge or valley is the mean of those that fold onto one k-point of the cell. Changes are from the same cell with no dopant, and an edge's own shift is against the mean potential at the cores of the host's atoms beyond the dopant's neighbours. A share on an atom is that of the weight within all the atoms' spheres. Carriers count as free where over half of their orbital (or 35%, if that gives a whole number of them) lies on the host's few states nearest the edge, or nearly all on its nearest dozen, and the edge itself holds some. Two filled orbitals that share one such state evenly count as one. The plane waves reach 330 eV, with the PAW files Cd_GW, In_d_GW and Te_GW. Levels are from the doped cell's valence edge, and their ranges are over the k-points that were run. The dopant's own are the states with over a quarter of their weight on it, within the energies that were looked at. For these levels, an edge that isn't well defined is taken as the undoped cell's, aligned by the potential at the cores, or, in a cell with no free carriers or partly filled band, as its lowest empty level, if that is higher.", "known_error": "Which of a dopant's carriers are bound, and its own levels, weren't checked against measurements, and one dopant in a cell can't be a mixture of charge states. Mo on 6.25% of In₂O₃'s In sites has no free electrons here in HSE06, though measured Mo-doped films have 2 to 5×10²⁰ cm⁻³. In our tests on F in ZnO and Al in Si, a cutoff of 620 eV with finer grids moved the meta-GGAs' change of gap, Fermi level and mass by at most 1%. For Al in 54 atoms of Si, a finer k-mesh moved HSE06's by 3%, 1% and under 1%. The array's shape matters. For 147 dopants in two shapes of cell, scaled to one concentration, r²SCAN's change of gap differed by a median of 0.012 eV (28% of it), and for one in ten by over 0.04 eV, or more than its own size.", "HSE06, a screened hybrid": {"k_mesh": "2×2×2, shifted off Γ", "spin": "It was started with a moment, and the array's moments are all parallel. An edge's level is the two spins' mean.", "outcome": "The dopant mixes so strongly with the host's conduction band that its electrons are neither clearly free nor clearly bound, so they are given no number, Fermi level or mass.", "moment_bohr_magnetons": {"in_the_dopant's_sphere": 0.27, "in_its_neighbours'": 0.4}, "undoped_gap_eV": 1.541, "conduction_edge": {"note": "It isn't well defined, since the dopant spreads its weight over levels that lie well apart.", "split_in_the_majority_spin_between": [{"shift_eV": -0.403, "weight_percent": 77}, {"shift_eV": 0.738, "weight_percent": 22}]}, "valence_edge": {"shift_eV": -0.022, "weight_kept_percent": 99, "on_the_dopant_percent": 0.5, "minority_spin_over_majority_eV": 0.03}, "gap_between_the_cell's_filled_and_empty_bands_at_the_k_points_run_eV": -0.357, "dopant's_own_levels": [{"shell": "s", "lies": "in the conduction band", "spin": "majority", "mean_eV": 1.73, "range_eV": [1.61, 1.78], "filled_percent": 100, "on_the_dopant_percent": 32}, {"shell": "s", "lies": "in the conduction band", "spin": "minority", "mean_eV": 2.33, "range_eV": [2.19, 2.38], "filled_percent": 0, "on_the_dopant_percent": 30}], "energies_looked_at_eV": [-1.2, 5.1], "notes": ["The cell's own gap is negative, as its filled and empty bands overlap."]}, "r²SCAN, a meta-GGA": {"k_mesh": "6×6×6, shifted off Γ", "spin": "It was started with a moment, and the array's moments are all parallel. An edge's level is the two spins' mean.", "outcome": "The dopant mixes so strongly with the host's conduction band that its electrons are neither clearly free nor clearly bound, so they are given no number, Fermi level or mass.", "moment_bohr_magnetons": {"cell": 0.81, "in_the_dopant's_sphere": 0.21, "in_its_neighbours'": 0.33}, "undoped_gap_eV": 1.208, "gap_change_eV": -0.177, "conduction_edge": {"shift_eV": -0.207, "weight_kept_percent": 85, "on_the_dopant_percent": 14.0, "split_in_the_majority_spin_between": [{"shift_eV": -0.263, "weight_percent": 85}, {"shift_eV": 0.785, "weight_percent": 14}], "minority_spin_over_majority_eV": 0.112}, "valence_edge": {"shift_eV": -0.03, "weight_kept_percent": 99, "on_the_dopant_percent": 0.4, "minority_spin_over_majority_eV": 0.017}, "dopant's_own_levels": [{"shell": "s", "lies": "in the conduction band", "spin": "majority", "mean_eV": 1.6, "range_eV": [1.44, 1.67], "filled_percent": 90, "on_the_dopant_percent": 33}, {"shell": "s", "lies": "in the conduction band", "spin": "minority", "mean_eV": 1.89, "range_eV": [1.7, 1.97], "filled_percent": 2, "on_the_dopant_percent": 34}], "energies_looked_at_eV": [-1.1, 4.5]}, "TASK, a meta-GGA made for band gaps": {"k_mesh": "6×6×6, shifted off Γ", "spin": "It was started with a moment, and the array's moments are all parallel. An edge's level is the two spins' mean.", "outcome": "The dopant mixes so strongly with the host's conduction band that its electrons are neither clearly free nor clearly bound, so they are given no number, Fermi level or mass.", "moment_bohr_magnetons": {"cell": 0.98, "in_the_dopant's_sphere": 0.17, "in_its_neighbours'": 0.38}, "undoped_gap_eV": 1.981, "conduction_edge": {"note": "It isn't well defined, since the dopant spreads its weight over levels that lie well apart.", "split_in_the_majority_spin_between": [{"shift_eV": -0.546, "weight_percent": 61}, {"shift_eV": 0.489, "weight_percent": 37}]}, "valence_edge": {"shift_eV": -0.02, "weight_kept_percent": 99, "on_the_dopant_percent": 0.4, "minority_spin_over_majority_eV": 0.022}, "gap_between_the_cell's_filled_and_empty_bands_at_the_k_points_run_eV": -0.047, "impurity_bands_in_the_gap": [{"spin": "majority", "mean_eV": 1.8, "range_eV": [1.45, 1.86], "filled_percent": 99, "on_the_dopant_percent": 27, "on_its_neighbours_percent": 53, "can_hold_electrons": 1}], "dopant's_own_levels": [{"shell": "s", "lies": "in the gap", "spin": "majority", "mean_eV": 1.81, "range_eV": [1.69, 1.86], "filled_percent": 99, "on_the_dopant_percent": 27}, {"shell": "s", "lies": "in the conduction band", "spin": "minority", "mean_eV": 2.42, "range_eV": [2.27, 2.47], "filled_percent": 0, "on_the_dopant_percent": 34}], "energies_looked_at_eV": [-1.2, 5.5], "notes": ["The cell's own gap is negative, as its filled and empty bands overlap."]}, "LAK, a meta-GGA made for gaps and bonding": {"k_mesh": "6×6×6, shifted off Γ", "spin": "It was started with a moment, and the array's moments are all parallel. An edge's level is the two spins' mean.", "outcome": "The dopant mixes so strongly with the host's conduction band that its electrons are neither clearly free nor clearly bound, so they are given no number, Fermi level or mass.", "moment_bohr_magnetons": {"cell": 0.92, "in_the_dopant's_sphere": 0.21, "in_its_neighbours'": 0.37}, "undoped_gap_eV": 1.411, "conduction_edge": {"note": "It isn't well defined, since the dopant spreads its weight over levels that lie well apart.", "split_in_the_majority_spin_between": [{"shift_eV": -0.33, "weight_percent": 79}, {"shift_eV": 0.673, "weight_percent": 20}]}, "valence_edge": {"shift_eV": -0.025, "weight_kept_percent": 99, "on_the_dopant_percent": 0.5, "minority_spin_over_majority_eV": 0.02}, "gap_between_the_cell's_filled_and_empty_bands_at_the_k_points_run_eV": -0.371, "dopant's_own_levels": [{"shell": "s", "lies": "in the conduction band", "spin": "majority", "mean_eV": 1.64, "range_eV": [1.48, 1.7], "filled_percent": 96, "on_the_dopant_percent": 31}], "energies_looked_at_eV": [-1.1, 4.8], "notes": ["The cell's own gap is negative, as its filled and empty bands overlap."]}}, "run_times": ["PBEsol relaxation of a doped cell in VASP, 6 runs (64 atoms): 350 to 1,005 s each on 8 vCPUs (AMD EPYC, Intel Xeon).", "r²SCAN relaxation of a doped cell in VASP, 2 runs (64 atoms): 793 to 4,594 s each on 32 vCPUs (Intel Xeon).", "r²SCAN relaxation of a doped cell in VASP (32 atoms): 930 s on 16 vCPUs (AMD EPYC).", "r²SCAN stress of the doped cell in VASP (32 atoms): 1,019 s on 32 vCPUs (AMD EPYC).", "r²SCAN stress of the undoped cell in VASP (32 atoms): 718 s on 16 vCPUs (AMD EPYC).", "r²SCAN bands of the doped cell in VASP (32 atoms): 952 s on 32 vCPUs (AMD EPYC).", "r²SCAN bands of the undoped cell in VASP (32 atoms): 738 s on 16 vCPUs (AMD EPYC).", "r²SCAN bands of the undoped cell with carriers in a uniform background in VASP (32 atoms): 823 s on 16 vCPUs (AMD EPYC).", "TASK bands of the doped cell in VASP (32 atoms): 511 s on 32 vCPUs (AMD EPYC).", "TASK bands of the undoped cell in VASP (32 atoms): 421 s on 32 vCPUs (AMD EPYC).", "LAK bands of the doped cell in VASP (32 atoms): 717 s on 32 vCPUs (AMD EPYC).", "LAK bands of the undoped cell in VASP (32 atoms): 351 s on 32 vCPUs (AMD EPYC).", "LAK bands of the undoped cell with carriers in a uniform background in VASP (32 atoms): 415 s on 32 vCPUs (AMD EPYC).", "HSE06 bands of the doped cell in VASP (32 atoms): 2,837 s on 32 vCPUs (Intel Xeon).", "HSE06 bands of the undoped cell in VASP (32 atoms): 2,618 s on 32 vCPUs (Intel Xeon).", "HSE06 bands of the undoped cell with carriers in a uniform background in VASP (32 atoms): 1,196 s on 32 vCPUs (AMD EPYC)."]}